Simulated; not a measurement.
{"formula": "LaPdAuAl2", "space_group": "P4/nmm", "property": "optical response and colour of a metal", "method": {"name": "r²SCAN", "program": "dft", "known_error": "In our tests on 21 metals, its reflectance near 633 nm missed the measured one by 4 percentage points in the median, but by 19 to 28 in copper, TiN and AuAl₂, and in an earlier test by 38 in VN."}, "notes": ["The spectrum is that of independent particles, without local fields or spin–orbit coupling. The free electrons' damping isn't calculated, but taken as 0.1 eV. The transitions between bands are smeared by 0.1 eV, and their lifetimes, which would smooth peaks and dips, are left out.", "A reflectance is a flat surface's at normal incidence, and the colour is that of its mirror reflection in daylight. They and ε are means over polarisations. The film is free-standing and has that mean ε, and the sunlight is AM1.5G. The sphere is far smaller than the wavelength, and a value for a range is a mean over photon energy.", "r²SCAN puts the filled d bands of Au too high, so any transitions from them begin too low, in a true metal by some tenths of an eV. r²SCAN misplaces the f levels of La, so the transitions from or to them are unreliable.", "The lowest plasmon is taken as the first energy at which ε₁ rises through zero with an ε₂ under 2, or under 5 if that zero is sharp. The strongest peak of energy loss can lie far higher."], "values": {"unscreened_plasma_energy_of_free_electrons_eV": 4.68, "least_unscreened_plasma_energy_over_polarisations_eV": 3.66, "polarisation_of_plasmon_and_onset": "across c", "lowest_plasmon_eV": 3.18, "interband_onset_eV": null, "width_of_clear_window_above_plasmon_eV": 0.0, "reflectance_percent": {"450 nm": 56, "550 nm": 56, "633 nm": 59, "650 nm": 59}, "permittivity_at_633_nm": {"ε1": -6.1, "ε2": 13}, "interband_ε2": {"0.5 eV": 80, "0.75 eV": 42, "1 eV": 31, "1.25 eV": 23, "1.5 eV": 17, "2 eV": 13, "3 eV": 5.0, "5 eV": 6.6}, "plasmonic_quality_−ε1/ε2_at_633_nm": 0.45, "colour_CIELAB": {"L*": 80, "a*": 1, "b*": 2, "C*": 3}, "sunlight_absorbed_by_an_opaque_piece_percent": 35, "daylight_through_a_10_nm_film_percent": 33, "width_of_hyperbolic_range_eV": 0.0, "absorption_of_a_small_sphere_in_water_um2_per_um3": {"400 to 700 nm": 29, "700 to 1350 nm": 5.5}, "mean_interband_ε2_from_800_to_2500_nm": 34}, "structure": {"origin_choice": 2, "cell": {"a": 4.441, "c": 10.317}, "sites": [["La", "2c", 0.25, 0.25, 0.2507], ["Pd", "2c", 0.25, 0.25, 0.623], ["Au", "2a", 0.75, 0.25, 0], ["Al", "2b", 0.75, 0.25, 0.5], ["Al", "2c", 0.25, 0.25, 0.865]], "relaxed_in": "r²SCAN", "starting_structure": "a calculated one from the Open Quantum Materials Database"}, "ground_state": {"method": "r²SCAN", "program": "dft", "energy_above_hull_meV_per_atom": 42, "magnetic_order": "none"}, "notes_on_the_results": {"notes": ["The free electrons' plasma energy is 4.68 eV (5.1 across c and 3.7 along c). The plasmon is given for light polarised across c, where the crystal conducts best. With the transitions between bands, the lowest plasmon lies at 3.18 eV, where that polarisation's ε₁ rises through zero and ε₂, with the free electrons' part, is 4.4. With such a loss a zero counts only if its width is under a fifth of its energy, and this one's width is 0.61 eV. By axis, the lowest plasmons are: 3.18 eV across c and none under 8 eV (a zero at 3.14 eV is too damped) along c.", "Up to 8 eV, the mean ε₂ of the transitions between bands has a local peak of 9.0 at 4.3 eV. For light polarised across c, the ε₂ of the transitions between bands is already over 1 at 0.3 eV, the lowest energy that is looked at, so no onset is given. It is over 1 at the plasmon, so no clear window, in which it would stay under 1, opens there.", "At 633 nm, by axis, ε is −4.4 + 15i across c and −9.3 + 10i along c. Depending on the polarisation, it reflects 56% across c and 66% along c, a contrast of 11 points by the unrounded values.", "Between 0.5 and 5 eV, a small sphere of it in water absorbs with its most prominent peak at 3.01 eV, where its cross-section for each volume is 61 μm² per μm³ and ε is −2.7 + 4.4i for the polarisation that absorbs most. The sphere's plasmon needs ε₁ near −3.5 and a small ε₂.", "From 4.53 eV to 5.36 eV, ε₁ is negative for one polarisation and positive for another. But to count as hyperbolic it has to be larger in size than ε₂ in both, and no such range is 0.05 eV wide. Within that stretch it comes nearest at 4.98 eV, where ε is −2.1 + 6.7i across c and 2.1 + 6.7i along c.", "The remaining notes are on the crystal's structure and ground state.", "The crystal lies 42 meV per atom above another structure of this formula, one from OQMD in space group P4/nmm too but with its atoms arranged differently."]}, "run_times": {"this_property": ["r²SCAN single point with independent-particle optics (10 atoms, 294 k-points, 147-point k-mesh for the optics, 151 bands, k·p interpolation between the k-points): 1.9 min on 4 vCPUs (Intel Xeon)."]}}